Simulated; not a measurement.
{"formula": "Co3(PO4)2·H2O", "space_group": "P2_1/c", "property": "magnetic ground state among collinear orders", "method": {"name": "r²SCAN+U (U = 2.3 eV on Co)", "program": "dft", "known_error": "On oxides and halides with a U in our tests, it told rightly whether a magnet has a net moment or is an antiferromagnet in 158 of 184, missed measured ordered moments by 0.3 μB on average, and gave an order to 10 of 11 that really have none. Its competing phases and elements may have used any of our builds. Put on one zero, their energies agreed within 0.13 meV per atom in nine of ten, but about one magnetic run in fifty ended in another state."}, "notes": ["The moments are spins alone, and a site's is that within a sphere whose radius is about 0.4 of its atom's shortest bond.", "A label such as Co1 counts that element's sites, in the structure's order.", "In our tests on oxides, the gap in r²SCAN with a U missed measured ones by 0.5 eV on average, and was about as often too wide as too narrow."], "caution": "Some of these results are doubtful; see the notes after them.", "values": {"magnetic_order": "antiferromagnetic", "kind_of_order_is_decided_in_this_method": true, "net_moment_μB_per_formula_unit": 0.0, "site_moments_μB": {"Co1": [2.51, -2.51], "Co2": [2.51, -2.51], "Co3": [2.62, -2.62], "O5": [0.06, -0.06]}, "list_of_orders": [{"order": "spins opposed in all of the Co1–Co2 pairs at 3.41 Å, all of the Co1–Co3 pairs at 3.57 Å, all of the Co3–Co3 pairs at 3.73 Å, all of the Co2–Co3 pairs at 4.07 Å and all of the Co3–Co3 pairs at 5.93 Å", "energy_meV_per_magnetic_atom": -8.2}, {"order": "the ground state's order (spins opposed in all of the Co1–Co2 pairs at 3.41 Å, none of the Co1–Co3 pairs at 3.57 Å, all of the Co3–Co3 pairs at 3.73 Å, all of the Co2–Co3 pairs at 4.07 Å and none of the Co3–Co3 pairs at 5.93 Å)", "energy_meV_per_magnetic_atom": -8.0}, {"order": "spins opposed in all of the Co1–Co2 pairs at 3.41 Å, half of the Co1–Co3 pairs at 3.57 Å, all of the Co3–Co3 pairs at 3.73 Å, half of the Co2–Co3 pairs at 4.07 Å and all of the Co3–Co3 pairs at 5.93 Å", "energy_meV_per_magnetic_atom": -7.8}, {"order": "parallel spins", "energy_meV_per_magnetic_atom": 0}]}, "structure": {"cell": {"a": 8.736, "b": 4.881, "c": 16.818, "beta": 95.88}, "sites": [["Co", "4e", 0.068, 0.2108, 0.3468], ["Co", "4e", 0.168, 0.295, 0.0582], ["Co", "4e", 0.4347, 0.5075, 0.3234], ["H", "4e", 0.4122, 0.702, 0.0669], ["H", "4e", 0.429, 0.0526, 0.4078], ["P", "4e", 0.1844, 0.7088, 0.4458], ["P", "4e", 0.2643, 0.0172, 0.2211], ["O", "4e", 0.0383, 0.6479, 0.9024], ["O", "4e", 0.1138, 0.64, 0.711], ["O", "4e", 0.1406, 0.0992, 0.9525], ["O", "4e", 0.2164, 0.675, 0.0305], ["O", "4e", 0.2468, 0.2422, 0.2855], ["O", "4e", 0.3099, 0.1599, 0.1446], ["O", "4e", 0.3181, 0.7489, 0.397], ["O", "4e", 0.4046, 0.6684, 0.7453], ["O", "4e", 0.4788, 0.2317, 0.4159]], "relaxed_in": "r²SCAN+U (U = 2.3 eV on Co)", "starting_structure": "a measured one from the Crystallography Open Database"}, "ground_state": {"method": "r²SCAN+U", "program": "dft", "energy_above_hull_meV_per_atom": 12}, "notes_on_the_results": {"notes": ["By their coarse meshes of k-points, the list's energies can be several meV off.", "Spins are opposed in all of the Co1–Co2 pairs at 3.41 Å and in all at 3.57 Å. The pairs that O bridges at over 140° are Co–O–Co at 4.07 Å (143°), all opposed.", "This is the lowest state found from 70 collinear starts. The list's distances and energies, per Co, are from rougher runs with fewer k-points, on the structure relaxed from parallel spins. With the full k-points, and relaxed only where that promised a gain, this state lies 8.0 meV per Co below parallel spins. Relaxing this order promised next to no gain, so its structure is the one to which the parallel start relaxed. The order that is lowest in the list has no final run to set against this one, so the pattern of the opposed spins is in doubt. The list leaves out further states, from −7.8 up.", "The electrons with a U may settle in several states, and this is the lowest that a search found in this cell."]}}